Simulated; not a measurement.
{"formula": "VW", "space_group": "P4/nmm", "property": "optical response and colour of a metal", "method": {"name": "r²SCAN", "program": "dft", "known_error": "In our tests on 21 metals, its reflectance near 633 nm missed the measured one by 4 percentage points in the median, but by 19 to 28 in copper, TiN and AuAl₂, and in an earlier test by 38 in VN."}, "notes": ["The spectrum is that of independent particles, without local fields or spin–orbit coupling. The free electrons' damping isn't calculated, but taken as 0.1 eV. The transitions between bands are smeared by 0.1 eV, and their lifetimes, which would smooth peaks and dips, are left out.", "A reflectance is a flat surface's at normal incidence, and the colour is that of its mirror reflection in daylight. They and ε are means over polarisations. The film is free-standing and has that mean ε, and the sunlight is AM1.5G. The sphere is far smaller than the wavelength, and a value for a range is a mean over photon energy.", "The lowest plasmon is taken as the first energy at which ε₁ rises through zero with an ε₂ under 2, or under 5 if that zero is sharp. The strongest peak of energy loss can lie far higher. Over 8 eV ε₁ often grazes zero, so the plasmon can be many eV wide, and another zero could have counted. Its energy hasn't been tested against measurement."], "caution": "The crystal's structure or ground state is in some doubt; see the notes after the results.", "structure": {"origin_choice": 2, "cell": {"a": 3.083, "c": 6.12}, "sites": [["V", "2c", 0.25, 0.25, 0.1208], ["W", "2c", 0.25, 0.25, 0.6308]], "relaxed_in": "r²SCAN", "starting_structure": "a calculated one from the Alexandria database"}, "values": {"unscreened_plasma_energy_of_free_electrons_eV": 7.18, "polarisation_of_plasmon_and_onset": "none, as they are those of the mean ε", "lowest_plasmon_eV": 10.9, "interband_onset_eV": null, "reflectance_percent": {"450 nm": 55, "550 nm": 55, "633 nm": 58, "650 nm": 58}, "permittivity_at_633_nm": {"ε1": -0.27, "ε2": 25}, "interband_ε2": {"0.5 eV": 51, "0.75 eV": 35, "1 eV": 24, "1.25 eV": 24, "1.5 eV": 27, "2 eV": 24, "3 eV": 21, "5 eV": 17}, "plasmonic_quality_−ε1/ε2_at_633_nm": 0.01, "colour_CIELAB": {"L*": 79, "a*": 1, "b*": 1, "C*": 1}, "sunlight_absorbed_by_an_opaque_piece_percent": 36, "daylight_through_a_10_nm_film_percent": 18, "width_of_hyperbolic_range_eV": 0.0, "absorption_of_a_small_sphere_in_water_um2_per_um3": {"400 to 700 nm": 11, "700 to 1350 nm": 4.7}, "mean_interband_ε2_from_800_to_2500_nm": 30}, "ground_state": {"method": "r²SCAN", "program": "dft", "energy_above_hull_meV_per_atom": 19, "magnetic_order": "none"}, "notes_on_the_results": {"notes": ["The free electrons' plasma energy is 7.18 eV (7.1 across c and 7.2 along c). The mean ε₁ first rises through zero at 1.99 eV, but with an ε₂ of 25 that is too damped to count as a plasmon. The lowest zero that is sharp, or has little loss, is the plasmon at 10.90 eV.", "The mean ε₂ of the transitions between bands is already over 1 at 0.3 eV, the lowest energy that is looked at, so no onset is given. A clear window, in which it stays under 1 just above the plasmon, is looked for only where the plasmon lies under 5 eV.", "The absorption of a small sphere of it in water has no strong, clear peak between 0.5 and 5 eV, but rises to 31 μm² per μm³ by 5 eV. The sphere's plasmon needs ε₁ near −3.5 and a small ε₂.", "From 3.98 eV to 4.48 eV, ε₁ is negative for one polarisation and positive for another. But to count as hyperbolic it has to be larger in size than ε₂ in both, and no such range is 0.05 eV wide. Within that stretch it comes nearest at 4.39 eV, where ε is −1.4 + 21i across c and 1.4 + 21i along c.", "The remaining notes are on the crystal's structure and ground state.", "Another structure of this formula, one from OQMD in space group Imma, lies 19 meV per atom below the crystal."]}, "run_times": {"this_property": ["r²SCAN single point with independent-particle optics (4 atoms, 980 k-points, 245-point k-mesh for the optics, 67 bands, k·p interpolation between the k-points): 42 s on 4 vCPUs (Intel Xeon)."]}}